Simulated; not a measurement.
{"formula": "SrCu4Ga4", "space_group": "I4/m", "property": "optical response and colour of a metal", "method": {"name": "r²SCAN", "program": "dft", "known_error": "In our tests on 21 metals, its reflectance near 633 nm missed the measured one by 4 percentage points in the median, but by 19 to 28 in copper, TiN and AuAl₂, and in an earlier test by 38 in VN."}, "notes": ["The spectrum is that of independent particles, without local fields or spin–orbit coupling. The free electrons' damping isn't calculated, but taken as 0.1 eV. The transitions between bands are smeared by 0.1 eV, and their lifetimes, which would smooth peaks and dips, are left out.", "A reflectance is a flat surface's at normal incidence, and the colour is that of its mirror reflection in daylight. They and ε are means over polarisations. The film is free-standing and has that mean ε, and the sunlight is AM1.5G. The sphere is far smaller than the wavelength, and a value for a range is a mean over photon energy.", "r²SCAN puts the filled d bands of Cu too high, so any transitions from them begin too low, in a true metal by some tenths of an eV.", "The lowest plasmon is taken as the first energy at which ε₁ rises through zero with an ε₂ under 2, or under 5 if that zero is sharp. The strongest peak of energy loss can lie far higher. Over 8 eV ε₁ often grazes zero, so the plasmon can be many eV wide, and another zero could have counted. Its energy hasn't been tested against measurement."], "values": {"unscreened_plasma_energy_of_free_electrons_eV": 3.27, "least_unscreened_plasma_energy_over_polarisations_eV": 2.66, "polarisation_of_plasmon_and_onset": "along c", "lowest_plasmon_eV": 12.3, "interband_onset_eV": null, "reflectance_percent": {"450 nm": 64, "550 nm": 65, "633 nm": 64, "650 nm": 64}, "permittivity_at_633_nm": {"ε1": -3.8, "ε2": 31}, "interband_ε2": {"0.5 eV": 32, "0.75 eV": 40, "1 eV": 38, "1.25 eV": 41, "1.5 eV": 42, "2 eV": 31, "3 eV": 14, "5 eV": 5.9}, "plasmonic_quality_−ε1/ε2_at_633_nm": 0.12, "colour_CIELAB": {"L*": 84, "a*": -2, "b*": 1, "C*": 2}, "sunlight_absorbed_by_an_opaque_piece_percent": 37, "daylight_through_a_10_nm_film_percent": 15, "width_of_hyperbolic_range_eV": 0.0, "absorption_of_a_small_sphere_in_water_um2_per_um3": {"400 to 700 nm": 11, "700 to 1350 nm": 3.0}, "mean_interband_ε2_from_800_to_2500_nm": 40}, "structure": {"cell": {"a": 8.379, "c": 4.512}, "sites": [["Sr", "2a", 0, 0, 0], ["Cu", "8h", 0.2016, 0.3246, 0], ["Ga", "8h", 0.1144, 0.6078, 0]], "relaxed_in": "r²SCAN", "starting_structure": "a calculated one from the Alexandria database"}, "ground_state": {"method": "r²SCAN", "program": "dft", "energy_above_hull_meV_per_atom": 99, "magnetic_order": "none"}, "notes_on_the_results": {"notes": ["The free electrons' plasma energy is 3.27 eV (2.7 across c and 4.2 along c). The plasmon is given for light polarised along c, where the crystal conducts best. That polarisation's ε₁ first rises through zero at 0.50 eV, but with an ε₂ of 63 that is too damped to count as a plasmon. The lowest zero that is sharp, or has little loss, is the plasmon at 12.30 eV.", "Up to 8 eV, the mean ε₂ of the transitions between bands has a local peak of 44 at 1.4 eV. For light polarised along c, the ε₂ of the transitions between bands is already over 1 at 0.3 eV, the lowest energy that is looked at, so no onset is given. A clear window, in which it stays under 1 just above the plasmon, is looked for only where the plasmon lies under 5 eV.", "At 633 nm, by axis, ε is 3.4 + 32i across c and −18 + 31i along c. Depending on the polarisation, it reflects 59% across c and 72% along c, a contrast of 13 points.", "The absorption of a small sphere of it in water has no strong, clear peak between 0.5 and 5 eV, but rises to 90 μm² per μm³ by 5 eV. The sphere's plasmon needs ε₁ near −3.5 and a small ε₂.", "From 1.36 eV to 2.10 eV, ε₁ is negative for one polarisation and positive for another, and that is the widest of several such stretches. But to count as hyperbolic it has to be larger in size than ε₂ in both, and no such range is 0.05 eV wide. Within that stretch it comes nearest at 1.56 eV, where ε is 12 + 32i across c and −22 + 56i along c."]}, "run_times": {"this_property": ["r²SCAN single point with independent-particle optics (9 atoms, 360 k-points, 122 bands, k·p interpolation between the k-points): 61 s on 4 vCPUs (AMD EPYC)."]}}